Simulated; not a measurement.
{"material": "amorphous SiO₂/largely crystalline HfO₂ with an oxide layer of 75% Sc and 25% Sm", "family": "dipole layers between amorphous silica and largely crystalline hafnia", "design": {"dopant": "Sm", "codopant": "Sc", "share": 75}, "added_cations_1e14_per_cm2": {"Sc": 5.44, "Sm": 1.81}, "method": "Learned potentials made this structure. NEP89 quenched the two films, and PET-MAD relaxed them, and then, with every mass set to 25 u, melted the middle of the stack at 5000 K, held it at 3200 K for 4.5 ps, cooled it to 1400 K in 9 ps and then to 100 K, and relaxed it. r²SCAN in our DFT code at 500 eV (PAW, Γ point, dipole correction) then relaxed it for up to 12 steps, towards 0.12 eV/Å. Atoms tagged 0 stayed where the potentials put them, and those tagged 2 moved as one body. The undoped stacks' and crystalline oxides' values were calculated beforehand in our DFT code, with the same PAW files. A threshold shift is the vacuum step of a blank, which is the same stack with a layer of HfO₂, less this stack's. The learned potential is poor for open 4f shells, so it melted Y in place of Sm, and only the DFT relaxation tells the two apart. There Sm is trivalent, with its 4f electrons held in the core, so their levels are left out of the gap.", "check_against_measurements": "This method missed its check: for six elements, differences between mean shifts were 0.32 V off, where 0.25 was allowed and predicting no change gives 0.44. That supports a large change's direction, and not its size. The other quantities are unchecked. Measured with Sc alone, in other stacks: −0.05 V for a whole film of its oxide, with fixed charge taken out (Adachi et al., ECS Transactions 11(4), 157, 2007). No measured shift was compared for Sm.", "limits": "There is no silicon channel, gate metal or fixed charge, and the layer was put at the interface by hand. The potentials have no explicit long-range electrostatics. PET-MAD's energies favour large dipoles more than r²SCAN's do, so it probably exaggerates differences between layers. The slab's free faces can set its gap. The melt's height is fixed by an assumed volume for each oxide, which the added thickness mostly repeats.", "note": "This is one small glass. Its step scatters from glass to glass by 0.6 to 1.2 V, depending on the layer, so only the mean of many is a prediction. A state's shares are as our DFT code divides it among the atoms, and another division would give other shares.", "caution": "Some of these results are doubtful; see the notes after them.", "zero_of_the_shifts": "The blank only adds HfO₂ to HfO₂, which should shift nothing, yet its vacuum step lies 0.26 ± 0.05 V from that of the stack with no layer, for an unknown cause. So the zero of these shifts is unsure by about that much, and those from the blank were mostly more negative than the measured ones. This layer's mean shift is negative from the blank and positive from the stack with no layer, so the calculation doesn't show which way it moves a threshold.", "threshold_shift_of_all_cells_V": {"mean": -0.193, "standard_error": 0.064, "cells": 128, "mean_from_the_stack_with_no_layer": 0.072}, "r2SCAN": {"vacuum_step_hafnia_less_silica_eV": -1.412, "slab_gap_eV": 4.304, "highest_filled_state_shares": {"Si": 0.0, "O": 0.95, "Hf": 0.04, "Sc": 0.01, "Sm": 0.0}, "lowest_empty_state_shares": {"Si": 0.01, "O": 0.31, "Hf": 0.3, "Sc": 0.37, "Sm": 0.02}, "threshold_shift_V": 0.171, "largest_force_left_eV_per_angstrom": 0.256, "dopants": {"Sc": {"effective_coordination_number": 5.21, "oxygen_bond_angstrom": 2.094, "share_of_its_oxygens_on_Si": 0.48, "share_of_its_oxygens_on_Hf": 0.56}, "Sm": {"effective_coordination_number": 4.64, "oxygen_bond_angstrom": 2.271, "share_of_its_oxygens_on_Si": 0.62, "share_of_its_oxygens_on_Hf": 0.5}}, "Si_O_Si_bridges": 41, "oxygens_on_one_Si": 14, "O_O_bonds": 0}, "structure_from_the_learned_potentials": {"cell_angstrom": [10.5, 10.5, 29.0], "elements": "Si Si O O O O Si Si O Si Si Si O O Si O O O O O Si Si Si O Si Si O O Si Si O Si O O O O O Si Si O O O O O O O O O O O Si O Si O O O Si O O O Si O O O O O O O O Si Si O O O O O Hf Hf Hf O O O Hf O O O O O Hf O Hf O Hf O O O O Hf O O Hf O Hf Hf Hf O O Hf Hf O Hf O O O O O Hf O O O O O Hf Hf Hf O Hf O Hf O O O O O O Hf O O O O O Hf O Hf Sc O O Sm Sc Sc O Sc O O O O Sc O Sc Sm O O O O", "tags": "11101110100010000010101010011111000100001110011001001010010111100110010111211111121212222121212112221222111211222212111221212112221111222222112111111111111111111111", "positions_angstrom": [[9.728, 0.572, 11.772], [8.151, 1.04, 9.344], [1.798, 5.724, 9.712], [2.651, 1.291, 7.374], [6.341, 9.14, 12.781], [8.499, 7.662, 12.648], [5.313, 9.335, 14.04], [8.625, 1.405, 6.264], [7.617, 3.01, 14.168], [2.862, 2.906, 7.304], [1.826, 6.92, 8.657], [10.411, 3.842, 6.215], [4.797, 2.48, 15.412], [6.499, 3.457, 7.538], [7.624, 4.631, 7.582], [4.256, 3.054, 6.383], [7.015, 5.874, 6.758], [8.949, 10.359, 5.842], [9.21, 9.098, 14.777], [7.37, 8.236, 5.716], [9.755, 8.514, 13.323], [3.783, 0.12, 7.411], [2.767, 4.48, 10.055], [3.461, 9.398, 6.38], [7.023, 7.899, 11.971], [7.291, 8.768, 8.922], [8.755, 1.414, 7.908], [6.982, 5.479, 14.338], [0.465, 3.411, 11.823], [8.135, 3.902, 10.43], [6.3, 7.772, 17.98], [4.205, 6.638, 11.513], [2.096, 7.242, 5.511], [6.136, 8.044, 8.032], [7.091, 1.838, 5.778], [3.34, 6.505, 12.894], [9.135, 4.276, 7.127], [0.604, 6.722, 5.998], [6.324, 7.329, 6.569], [3.176, 3.6, 8.763], [10.302, 9.632, 12.28], [1.064, 9.242, 16.417], [7.588, 2.409, 10.024], [7.843, 4.937, 9.146], [9.776, 2.42, 5.633], [7.32, 8.093, 10.395], [1.661, 8.348, 9.413], [1.421, 3.504, 6.798], [3.222, 7.095, 7.834], [0.481, 4.289, 13.18], [3.409, 7.758, 6.356], [8.639, 8.682, 7.963], [6.874, 4.18, 13.348], [4.869, 7.239, 5.847], [3.925, 7.967, 10.651], [10.0, 7.893, 5.733], [8.78, 8.806, 6.315], [2.507, 10.208, 11.14], [7.026, 10.352, 9.17], [7.403, 4.366, 11.811], [4.049, 3.294, 14.253], [5.79, 6.755, 12.11], [1.889, 3.566, 11.046], [5.224, 0.85, 7.187], [3.758, 9.966, 8.872], [0.386, 1.742, 12.098], [4.081, 5.228, 10.69], [0.204, 5.249, 5.378], [0.657, 6.54, 7.616], [2.947, 9.17, 10.041], [5.748, 2.313, 6.666], [9.428, 0.505, 10.192], [6.07, 4.633, 17.716], [6.174, 2.478, 19.994], [7.912, 2.447, 23.617], [6.343, 9.459, 19.982], [5.023, 7.917, 19.489], [1.994, 5.917, 17.966], [9.984, 7.64, 19.592], [3.86, 9.713, 19.38], [4.128, 1.967, 18.388], [2.662, 5.951, 23.61], [7.428, 6.021, 18.207], [10.354, 2.45, 23.56], [8.388, 0.851, 12.564], [7.914, 5.945, 23.612], [2.655, 9.45, 23.614], [10.307, 7.702, 21.603], [9.058, 7.699, 23.189], [8.775, 5.977, 19.754], [6.471, 9.446, 22.089], [6.282, 0.399, 17.76], [9.059, 0.696, 23.192], [0.946, 5.924, 19.886], [7.585, 4.193, 21.8], [1.001, 9.305, 19.932], [2.075, 6.836, 15.983], [3.806, 0.698, 23.19], [5.058, 0.697, 21.605], [7.587, 0.694, 21.804], [2.206, 2.651, 18.22], [5.058, 7.696, 21.603], [3.806, 7.7, 23.187], [3.808, 4.199, 23.191], [10.09, 0.649, 19.384], [8.782, 7.59, 17.484], [0.835, 4.212, 17.845], [1.222, 5.952, 22.084], [5.3, 0.7, 19.492], [3.132, 2.431, 13.297], [6.472, 5.946, 22.088], [7.586, 7.698, 21.802], [5.058, 4.197, 21.606], [10.309, 0.698, 21.604], [8.935, 9.386, 19.675], [10.354, 5.951, 23.557], [10.316, 7.665, 16.063], [9.353, 0.134, 17.484], [1.076, 2.545, 19.933], [2.336, 7.702, 21.795], [2.337, 0.701, 21.798], [3.303, 7.355, 18.596], [6.471, 2.444, 22.09], [5.151, 4.087, 19.311], [1.219, 9.451, 22.084], [9.675, 1.937, 15.439], [2.221, 9.203, 18.244], [10.35, 9.451, 23.559], [1.222, 2.45, 22.086], [2.66, 2.45, 23.615], [5.237, 4.011, 13.282], [8.743, 4.57, 17.636], [10.319, 5.768, 15.449], [9.09, 2.352, 19.413], [5.096, 9.446, 23.557], [9.059, 4.195, 23.187], [5.102, 2.446, 23.563], [5.104, 5.95, 23.563], [7.907, 9.447, 23.622], [2.336, 4.2, 21.8], [3.467, 9.842, 16.646], [9.941, 4.137, 19.389], [10.308, 4.196, 21.601], [0.625, 0.778, 16.115], [4.949, 6.046, 14.238], [9.726, 3.78, 10.811], [4.877, 7.95, 14.791], [7.996, 0.834, 14.575], [4.787, 0.852, 16.434], [2.633, 8.916, 15.055], [3.377, 4.704, 14.815], [1.563, 5.723, 14.189], [1.341, 0.672, 18.198], [0.732, 7.542, 18.014], [5.99, 5.962, 19.9], [0.559, 7.661, 13.863], [2.392, 0.716, 12.797], [3.283, 4.461, 18.68], [7.719, 9.436, 18.07], [9.101, 4.032, 15.554], [3.862, 9.946, 13.664], [1.471, 0.066, 14.424], [6.056, 10.365, 15.06], [1.94, 2.244, 16.322]]}, "structure_after_r2SCAN": {"cell_angstrom": [10.5, 10.5, 29.0], "elements": "Si Si O O O O Si Si O Si Si Si O O Si O O O O O Si Si Si O Si Si O O Si Si O Si O O O O O Si Si O O O O O O O O O O O Si O Si O O O Si O O O Si O O O O O O O O Si Si O O O O O Hf Hf Hf O O O Hf O O O O O Hf O Hf O Hf O O O O Hf O O Hf O Hf Hf Hf O O Hf Hf O Hf O O O O O Hf O O O O O Hf Hf Hf O Hf O Hf O O O O O O Hf O O O O O Hf O Hf Sc O O Sm Sc Sc O Sc O O O O Sc O Sc Sm O O O O", "tags": "11101110100010000010101010011111000100001110011001001010010111100110010111211111121212222121212112221222111211222212111221212112221111222222112111111111111111111111", "positions_angstrom": [[9.734, 0.526, 11.795], [8.137, 1.057, 9.349], [1.794, 5.724, 9.713], [2.651, 1.291, 7.374], [6.461, 9.134, 12.591], [8.484, 7.468, 12.543], [5.388, 9.339, 13.788], [8.625, 1.405, 6.264], [7.811, 3.168, 14.151], [2.862, 2.906, 7.304], [1.826, 6.92, 8.657], [10.411, 3.842, 6.215], [5.033, 2.442, 15.234], [6.499, 3.457, 7.538], [7.624, 4.631, 7.582], [4.256, 3.054, 6.383], [7.015, 5.874, 6.758], [8.949, 10.359, 5.842], [9.136, 9.012, 14.597], [7.37, 8.236, 5.716], [9.69, 8.392, 13.164], [3.783, 0.12, 7.411], [2.759, 4.477, 10.052], [3.461, 9.398, 6.38], [7.042, 7.806, 11.87], [7.291, 8.768, 8.922], [8.755, 1.414, 7.908], [6.945, 5.622, 14.319], [0.46, 3.355, 11.822], [8.149, 3.917, 10.431], [6.259, 7.508, 17.662], [4.213, 6.64, 11.472], [2.096, 7.242, 5.511], [6.136, 8.044, 8.032], [7.091, 1.838, 5.778], [3.343, 6.53, 12.859], [9.135, 4.276, 7.127], [0.604, 6.722, 5.998], [6.324, 7.329, 6.569], [3.176, 3.6, 8.763], [10.239, 9.506, 12.136], [1.124, 9.016, 16.11], [7.577, 2.428, 10.036], [7.843, 4.937, 9.146], [9.776, 2.42, 5.633], [7.391, 8.012, 10.322], [1.615, 8.349, 9.366], [1.421, 3.504, 6.798], [3.222, 7.095, 7.834], [0.469, 4.201, 13.223], [3.409, 7.758, 6.356], [8.639, 8.682, 7.963], [6.971, 4.298, 13.36], [4.869, 7.239, 5.847], [3.858, 7.972, 10.64], [10.0, 7.893, 5.733], [8.78, 8.806, 6.315], [2.352, 10.239, 10.976], [7.026, 10.352, 9.17], [7.479, 4.462, 11.808], [4.21, 3.214, 14.107], [5.782, 6.737, 12.005], [1.891, 3.586, 11.078], [5.224, 0.85, 7.187], [3.758, 9.966, 8.872], [0.423, 1.694, 12.074], [4.069, 5.219, 10.681], [0.204, 5.249, 5.378], [0.657, 6.54, 7.616], [2.899, 9.159, 9.983], [5.748, 2.313, 6.666], [9.389, 0.532, 10.223], [6.101, 4.352, 17.453], [6.219, 2.248, 19.697], [7.918, 2.209, 23.3], [6.357, 9.205, 19.654], [4.993, 7.658, 19.177], [1.983, 5.713, 17.438], [9.997, 7.382, 19.274], [3.883, 9.483, 19.093], [4.165, 1.833, 18.222], [2.668, 5.714, 23.294], [7.412, 5.772, 17.943], [10.359, 2.212, 23.243], [8.483, 0.835, 12.709], [7.92, 5.708, 23.295], [2.661, 9.213, 23.298], [10.313, 7.464, 21.286], [9.064, 7.461, 22.873], [8.752, 5.754, 19.499], [6.477, 9.209, 21.773], [6.267, 0.219, 17.454], [9.065, 0.458, 22.875], [0.916, 5.647, 19.492], [7.59, 3.956, 21.484], [1.008, 9.088, 19.624], [2.733, 6.763, 15.622], [3.811, 0.46, 22.873], [5.064, 0.459, 21.288], [7.593, 0.456, 21.487], [2.244, 2.461, 17.968], [5.064, 7.458, 21.286], [3.812, 7.462, 22.87], [3.814, 3.961, 22.875], [10.069, 0.381, 19.047], [8.762, 7.375, 17.277], [0.855, 3.877, 17.439], [1.228, 5.714, 21.767], [5.341, 0.47, 19.201], [3.367, 2.331, 13.11], [6.478, 5.708, 21.772], [7.592, 7.46, 21.485], [5.064, 3.959, 21.29], [10.315, 0.46, 21.287], [8.941, 9.142, 19.384], [10.36, 5.713, 23.24], [10.207, 7.686, 15.864], [9.267, -0.155, 17.144], [1.136, 2.35, 19.651], [2.342, 7.464, 21.479], [2.343, 0.463, 21.482], [3.266, 7.114, 18.314], [6.477, 2.206, 21.773], [5.123, 3.823, 19.004], [1.225, 9.213, 21.768], [9.991, 1.815, 15.324], [2.266, 8.967, 17.976], [10.356, 9.213, 23.242], [1.228, 2.212, 21.77], [2.666, 2.213, 23.299], [5.343, 4.074, 13.231], [8.823, 4.418, 17.368], [10.942, 5.768, 15.703], [9.154, 2.12, 19.077], [5.102, 9.209, 23.241], [9.065, 3.957, 22.87], [5.108, 2.209, 23.247], [5.11, 5.713, 23.246], [7.913, 9.209, 23.306], [2.342, 3.962, 21.484], [3.461, 9.691, 16.393], [9.985, 3.93, 19.078], [10.314, 3.958, 21.285], [0.895, 0.561, 15.803], [4.912, 6.027, 14.345], [9.746, 3.753, 10.804], [4.993, 7.976, 14.578], [7.985, 0.883, 14.775], [4.652, 0.834, 16.213], [2.831, 8.701, 14.766], [3.383, 4.51, 14.699], [1.775, 5.702, 14.031], [1.321, 0.475, 17.901], [0.78, 7.36, 17.695], [5.972, 5.722, 19.596], [0.405, 7.446, 13.751], [2.498, 0.68, 12.619], [3.281, 4.29, 18.268], [7.644, 9.191, 17.816], [9.625, 3.951, 15.322], [3.927, 9.831, 13.32], [1.559, -0.164, 14.114], [5.971, 10.386, 14.849], [2.404, 1.844, 16.061]]}, "notes_on_the_results": {"known_limit": "Where our DFT code holds a lanthanide's 4f shell in the core, it uses pslibrary's PAW files with an added f projector. That projector was set by agreement with VASP, so a repeat in VASP isn't wholly independent. "}, "run_times": ["melt and quench of 2 cells with the learned potential PET-MAD, 64 runs (164 atoms): 2,531 to 5,647 s each on 4 vCPUs (AMD EPYC, Intel Xeon).", "r²SCAN relaxation in our DFT code, 128 runs (164 atoms): 131 to 772 s each on 16 vCPUs (AMD EPYC, Intel Xeon).", "HSE06 single point in our DFT code, 4 runs (164 atoms): 539 to 1,003 s each on 16 vCPUs (AMD EPYC, Intel Xeon)."]}